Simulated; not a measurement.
{"formula": "Hf2ZrGa4", "space_group": "I4/mmm", "property": "electric field gradients and quadrupole couplings", "method": {"name": "r²SCAN", "program": "dft", "known_error": "In our tests on 74 crystals, 83 quadrupole couplings of various elements lay typically 10% from the measured ones, and within 25% four times in five, though small ones can be far off."}, "notes": ["The gradients are for atoms at rest. Vzz is the tensor's principal value of largest size. A coupling is the size of eQVzz/h, for the isotope's tabulated quadrupole moment Q (Stone, IAEA, INDC(NDS)-0833, 2021).", "Spin–orbit coupling is left out, which can move the gradients at and beside Hf. In our tests it moved some heavy elements' by next to nothing, and Bi's in Bi₂Se₃ by over half."], "caution": "Some of these results are doubtful; see the notes after them.", "values": {"sites": {"Hf": {"Vzz_1e21_V_per_m2": -15.6, "asymmetry": 0.0, "isotope": "177Hf", "quadrupole_coupling_size_MHz": 1271, "highest_NQR_line_MHz": 272}, "Zr": {"Vzz_1e21_V_per_m2": 11.2, "asymmetry": 0.0, "isotope": "91Zr", "quadrupole_coupling_size_MHz": 47.5, "highest_NQR_line_MHz": 14.2}, "Ga": {"Vzz_1e21_V_per_m2": -6.55, "asymmetry": 0.7, "Vzz_axis": "at right angles to c", "isotope": "69Ga", "quadrupole_coupling_size_MHz": 27.1, "highest_NQR_line_MHz": 14.6}}}, "structure": {"cell": {"a": 6.63, "c": 5.834}, "sites": [["Hf", "4d", 0, 0.5, 0.25], ["Zr", "2a", 0, 0, 0], ["Ga", "8h", 0.3065, 0.3065, 0]], "relaxed_in": "r²SCAN", "starting_structure": "a calculated one from the Alexandria database"}, "ground_state": {"method": "r²SCAN", "program": "dft", "energy_above_hull_meV_per_atom": 108, "magnetic_order": "none"}, "notes_on_the_results": {"notes": ["By Löwdin's projections, Ga's p orbital along the axis of Vzz holds 0.85 electrons, and the two across it 0.76 each on average. These counts move charge from anions to cations, so they compare only between sites with like neighbours, and to about 0.03 electron. In our tests an imbalance of under 0.2 electron followed the gradient poorly.", "At Hf and Zr, a coarser mesh of k-points may change the gradient by up to a quarter, or by 0.04 × 10²¹ V/m² where it is small."]}, "run_times": {"this_property": ["r²SCAN single point with electric field gradients (7 atoms, 15×15×15 k-mesh): 34 s on 16 vCPUs (Intel Xeon).", "r²SCAN single point with electric field gradients (7 atoms, 1,536 k-points): 47 s on 4 vCPUs (Intel Xeon).", "r²SCAN single point (7 atoms, 9×9×9 k-mesh): 30 s on 4 vCPUs (Intel Xeon).", "Together these used 14 vCPU-minutes."]}}